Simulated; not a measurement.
{"formula": "BiTeCl", "space_group": "P6_3mc", "property": "an insulator's gap by self-consistent GW, the same whatever the starting functional", "method": {"name": "QSGW, starting from the crystal as relaxed in r²SCAN+rVV10", "program": "VASP 6.6.1; our DFT code", "as_run": ["QSGW, by VASP on top of our DFT code's G₀W₀, on the structure that r²SCAN+rVV10 relaxed in our DFT code, without spin–orbit coupling or phonons. Starting from HSE06, the levels and orbitals are iterated in both G and the screening."], "by_quantity": ["band gap, least direct gap: QSGW"], "in_general": "Quasiparticle self-consistent GW iterates the levels and orbitals until they reproduce themselves, so it doesn't depend on the starting functional. Its screening lacks the attraction between electrons and holes and is too weak, so its gaps were 0.55 eV wider than measured ones on average over 154 crystals (Großmann and colleagues, 2025). Spin–orbit coupling and phonons, which both narrow gaps, are left out. Our DFT code calculates the first step and VASP the further cycles. Our own scripts extrapolate the first step in plane waves and k-points, add the cycles' change, corrected for their coarse mesh, and interpolate onto denser bands."}, "notes": ["QSGW, by VASP on top of our DFT code's G₀W₀, on the structure that r²SCAN+rVV10 relaxed in our DFT code, without spin–orbit coupling or phonons. Starting from HSE06, the levels and orbitals are iterated in both G and the screening."], "structure": {"cell": {"a": 4.257, "c": 12.628}, "sites": [["Bi", "2b", "1/3", "2/3", 0], ["Te", "2b", "1/3", "2/3", 0.3619], ["Cl", "2a", 0, 0, 0.1324]], "relaxed_in": "r²SCAN+rVV10", "starting_structure": "a calculated one from the Materials Project"}, "values": {"band_gap_by_QSGW_in_eV": 2.32, "least_direct_gap_by_QSGW_in_eV": 2.36}, "notes_on_the_results": {"notes": ["Band gap by QSGW: 2.32 eV, indirect, from a point near k = (0.04, 0.03, 0) to Γ. At their nearest, the two edges' k-points lie 0.10 Å⁻¹ apart. The least direct gap is 2.36 eV, at Γ. Here k is in the reciprocal axes of the conventional cell.", "Between the two edge states HSE06 gives a gap of 1.82 eV, one step of GW from it gives 2.18 and QSGW gives 2.32.", "Spin–orbit coupling narrows r²SCAN's gap by 0.92 eV, which isn't included."], "on_the_method": {"caveats": ["The numerical error is about ±0.09 eV, its largest part from the first step's extrapolations."], "uncertainty_of_the_calculation": {"band gap": "0.09 eV"}}}, "run_times": {"this_calculation": ["Our DFT code, G₀W₀@HSE06 quasiparticle energies with their ground state (6 atoms, 32 k-points, 488 bands, 100 eV screening cutoff): 75 s on 4 vCPUs (AMD EPYC).", "Our DFT code, G₀W₀@HSE06 quasiparticle energies with their ground state (6 atoms, 50 k-points, 488 bands, 100 eV screening cutoff): 41 s on 16 vCPUs (AMD EPYC).", "Our DFT code, G₀W₀@r²SCAN quasiparticle energies with their ground state, 4 runs (6 atoms, 4 k-points): from 9 s (530 bands, 105 eV screening cutoff) to 78 s (1,932 bands, 260 eV screening cutoff) on 4 vCPUs (AMD EPYC), summing to 1.9 min.", "Our DFT code, r²SCAN+rVV10 single point with band energies, 2 runs (6 atoms, 54 k-points): 4 s (bands at 2 k-points) and 6 s (bands at 4 k-points) on 4 vCPUs (AMD EPYC).", "Our DFT code, r²SCAN single point, 2 runs (6 atoms): 6 s (54 k-points) and 10 s (243 k-points) on 4 vCPUs (AMD EPYC).", "Our DFT code, r²SCAN single point with band energies, 5 runs (6 atoms, 54 k-points): from 4 s (bands at 3 k-points) to 11 s (bands at 48 k-points) on 4 vCPUs (AMD EPYC), summing to 40 s.", "Our DFT code, r²SCAN+SOC single point with band energies (6 atoms, 54 k-points, with a search for the band edges over many further k-points): 7 s on 16 vCPUs (AMD EPYC)."]}}